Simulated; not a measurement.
{"formula": "Tl3YSb2Te6", "space_group": "C2/m", "property": "electric field gradients and quadrupole couplings", "method": {"name": "r²SCAN+rVV10", "program": "dft", "known_error": "In our tests on 74 crystals, 83 quadrupole couplings of various elements lay typically 10% from the measured ones, and within 25% four times in five, though small ones can be far off."}, "notes": ["The gradients are for atoms at rest. Vzz is the tensor's principal value of largest size. A coupling is the size of eQVzz/h, for the isotope's tabulated quadrupole moment Q (Stone, IAEA, INDC(NDS)-0833, 2021). A site's number counts its element's sites in the structure's order.", "Spin–orbit coupling is left out, which can move the gradients at and beside Tl, Sb and Te. In our tests it moved some heavy elements' by next to nothing, and Bi's in Bi₂Se₃ by over half.", "We haven't compared a gradient at Tl1 and Tl2 with measurement, so the known error doesn't cover it.", "The remaining notes are on the crystal's structure and ground state.", "Without spin–orbit coupling, a narrow gap in r²SCAN+rVV10 of a compound of Sb, Te, Hg or Tl can be too wide as well as too narrow.", "With spin–orbit coupling a gap in r²SCAN+rVV10 is usually too narrow, so it needn't be nearer the real one than the gap without."], "values": {"sites": {"Tl1": {"Vzz_1e21_V_per_m2": -4.16, "asymmetry": 0.61}, "Tl2": {"Vzz_1e21_V_per_m2": -4.22, "asymmetry": 0.27}, "Y": {"Vzz_1e21_V_per_m2": 1.21, "asymmetry": 0.52}, "Sb": {"Vzz_1e21_V_per_m2": -2.45, "asymmetry": 0.15, "Vzz_axis": "at 55° to its shortest bond (to Te)", "isotope": "121Sb", "quadrupole_coupling_size_MHz": 32.1, "highest_NQR_line_MHz": 9.6}, "Te1": {"Vzz_1e21_V_per_m2": -25.4, "asymmetry": 0.07}, "Te2": {"Vzz_1e21_V_per_m2": -24.2, "asymmetry": 0.03}}}, "structure": {"cell": {"a": 7.69, "b": 13.317, "c": 8.312, "beta": 107.94}, "sites": [["Tl", "2a", 0, 0, 0], ["Tl", "4g", 0, 0.3358, 0], ["Y", "2d", 0, 0.5, 0.5], ["Sb", "4h", 0, 0.1665, 0.5], ["Te", "4i", 0.2368, 0, 0.7145], ["Te", "8j", 0.2401, 0.3329, 0.7178]], "relaxed_in": "r²SCAN+rVV10", "starting_structure": "a calculated one from the Alexandria database"}, "ground_state": {"method": "r²SCAN+rVV10", "program": "dft", "energy_above_hull_meV_per_atom": 5, "magnetic_order": "none"}, "notes_on_the_results": {"notes": ["By Löwdin's projections, Sb's p orbital along the axis of Vzz holds 0.89 electrons, and the two across it 0.88 each on average. These counts move charge from anions to cations, so they compare only between sites with like neighbours, and to about 0.03 electron. In our tests an imbalance of under 0.2 electron followed the gradient poorly."]}, "run_times": {"this_property": ["r²SCAN+rVV10 single point with electric field gradients (12 atoms, 100 k-points): 11 s on 16 vCPUs (Intel Xeon).", "r²SCAN+rVV10 single point (12 atoms, 100 k-points): 29 s on 16 vCPUs (Intel Xeon).", "Together these used 11 vCPU-minutes."]}}